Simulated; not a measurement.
{"formula": "CoIn2Sn", "space_group": "Cmcm", "property": "plasma frequency and Fermi velocity", "method": {"name": "r²SCAN", "program": "The DFT code and BoltzTraP2 26.3.1", "known_error": "In our tests on 28 metals, its plasma frequencies missed the measured ones by 13% in the median and were mostly too high, most of all in the magnets Fe and FeSn, at 1.7 and 2.6 times the measured."}, "notes": ["BoltzTraP2 interpolated the bands from 1455 irreducible k-points. The sums over the Fermi surface are at 300 K, without spin–orbit coupling. The plasma frequency is Drude's, unscreened. All electrons are taken to have one mean free path λ, which isn't calculated. Correlations that make electrons heavier are left out.", "These are the figures of the magnetic order that is given, and can change much with that order.", "The remaining notes are on the crystal's structure and ground state.", "r²SCAN puts the magnetic metals Cr, Fe and Co too low in energy beside many of their compounds, so one that has been made can seem unstable, most of all where that element is among its competing phases. r²SCAN puts grey tin, the reference for Sn, about 0.1 eV per atom too far below white tin, the metal (against the real difference in Mehl et al., arXiv:2010.07168). So a metal's formation energy can be about 0.1 eV too high for each Sn atom, as our fit to measured intermetallics also finds, with a wide scatter. That changes its energy above the hull only where elemental Sn is a competing phase.", "r²SCAN can give a metal moments that are too large, or that the real one lacks, and can choose the wrong order."], "caution": "The crystal's structure or ground state is in some doubt; see the notes after the results.", "values": {"plasma_frequency_eV": 4.13, "rms_fermi_velocity_1e5_m_per_s": 6.33, "resistivity_times_mean_free_path_1e-16_ohm_m2": 20.4, "lowest_plasma_frequency_eV": 3.74, "highest_plasma_frequency_eV": 4.5, "resistivity_times_mean_free_path_along_best_axis_1e-16_ohm_m2": 19.2, "resistivity_times_mean_free_path_along_worst_axis_1e-16_ohm_m2": 22.9, "spin_polarisation_of_current_percent": 55}, "structure": {"cell": {"a": 3.137, "b": 8.956, "c": 12.473}, "sites": [["Co", "4c", 0, 0.1632, 0.25], ["In", "8f", 0, 0.3784, 0.5781], ["Sn", "4c", 0, 0.8849, 0.25]], "relaxed_in": "r²SCAN", "starting_structure": "a calculated one from the Alexandria database"}, "ground_state": {"method": "r²SCAN", "program": "dft", "energy_above_hull_meV_per_atom": 93, "magnetic_order": "ferromagnetic", "kind_of_order_is_decided_in_this_method": false}, "notes_on_the_results": {"notes": ["The plasma frequency is 4.50 eV along b, 4.10 along a and 3.74 along c, with a root mean square of 4.13.", "The resistivity times λ is 19.2 × 10⁻¹⁶ Ω m² along b, 19.5 along a and 22.9 along c, with a harmonic mean of 20.4.", "The mean plasma frequency is 3.63 eV for the majority spin and 1.96 eV for the minority spin, which add in squares. In these sums the two spins have 0.18 and 0.17 states per eV and atom, with root-mean-square velocities of 7.78 and 4.31 × 10⁵ m/s. With one relaxation time, the current's spin polarisation is 55%, in favour of the majority spin.", "The remaining notes are on the crystal's structure and ground state.", "The magnetic order is undecided, since the lowest states are too close to rank with confidence."]}, "run_times": {"this_property": ["r²SCAN single point with band energies, 8 runs (8 atoms, 640 k-points, spin-polarised): from 16 s (bands at 96 k-points) to 68 s (bands at 727 k-points) on 16 vCPUs, summing to 4.8 min.", "BoltzTraP2, band interpolation and Boltzmann transport, 4 runs (8 atoms, 13 bands): from 11 s (574 irreducible k-points) to 22 s (1,455 irreducible k-points) on 4 vCPUs (Intel Xeon), summing to 61 s.", "Together these used 81 vCPU-minutes."]}}